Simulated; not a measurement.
{"formula": "YMnO3", "space_group": "P6_3/mmc", "property": "band gap", "method": {"name": "HSE06, without phonons or spin–orbit coupling", "program": "dft", "known_error": "In our tests on 44 magnetic insulators of 3d metals, HSE06 missed the measured gap, mostly an edge of absorption, by 0.7 eV on average, and was usually too wide."}, "notes": ["Whether the gap is direct is judged in the zone of the magnetic cell, which is twice as large as the crystal's primitive cell and folds its bands.", "The remaining notes are on the crystal's structure and ground state.", "A real form can lie above another if it is made at high pressure or temperature. DFT can also misrank two forms, as r²SCAN puts rutile above anatase, and hcp Co above bcc.", "r²SCAN+U can choose the wrong magnetic order, or give one to a crystal that really has none."], "caution": "The crystal's structure or ground state is in some doubt; see the notes after the results.", "values": {"band_gap_eV": 2.35, "gap_type": "indirect", "least_direct_gap_eV": 2.57, "sizes_of_the_largest_moments_within_atomic_spheres_μB": {"Mn": 3.24}}, "measured": ["Measured on YMnO3 (P63cm): optical gap 1.35 eV (powder, absorption edge).", "Measured on YMnO3 (hexagonal, P63cm): optical gap 1.28 eV (single crystal, 298 K, absorption edge).", "Measured on YMnO3 (P63cm): ordered moment 3.3 μB (for Mn, 10 K, neutron powder diffraction).", "Measured on YMnO3 (hexagonal, P63cm): ordered moment 2.9 μB (for Mn, 30 K, neutron powder diffraction).", "Measured on YMnO3 (hexagonal P6_3cm, P63cm): ordered moment 3 μB (for Mn, approximate value, below Neel temperature, neutron diffraction)."], "structure": {"cell": {"a": 3.582, "c": 11.252}, "sites": [["Y", "2a", 0, 0, 0], ["Mn", "2c", "1/3", "2/3", 0.25], ["O", "2b", 0, 0, 0.25], ["O", "4f", "1/3", "2/3", 0.0846]], "relaxed_in": "r²SCAN+U (U = 1.7 eV on Mn)", "starting_structure": "a calculated one from the Materials Project"}, "ground_state": {"method": "r²SCAN+U", "program": "dft", "energy_above_hull_meV_per_atom": 22, "band_gap_eV": 1.13, "magnetic_order": "antiferromagnetic"}, "notes_on_the_results": {"notes": ["The remaining notes are on the crystal's structure and ground state.", "The crystal lies 22 meV per atom above another structure of this formula, a measured one (COD 2011820) in space group P6_3cm.", "In its magnetic order, a distortion strains the crystal by up to 0.3%, which is averaged out in the structure that is given."]}, "run_times": {"this_property": ["HSE06 single point with band energies (20 atoms, 30 k-points, bands at 1 k-point, spin-polarised): 42 s on 16 vCPUs (AMD EPYC)."]}}